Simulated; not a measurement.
{"formula": "K2CuNbS4", "space_group": "Fddd", "property": "spin–orbit splittings at the band edges", "method": {"name": "r²SCAN with spin–orbit coupling", "program": "dft", "known_error": "In our tests on 11 semiconductors with no atom heavier than tellurium, r²SCAN's split-off energies were typically 5% under the measured ones (in Carrier and Wei, arXiv:cond-mat/0403409), while its gaps are usually too narrow, and its spin splittings have had only one test against measurement (Sakano et al., arXiv:1205.3005)."}, "notes": ["The bands, and so the gap, were made self-consistent with spin–orbit coupling, with no atom moved.", "The crystal has an inversion, which with time reversal keeps every level twofold, so no band's spins are split.", "Coordinates of k are in the reciprocal axes of the conventional cell.", "The remaining notes are on the crystal's structure and ground state.", "r²SCAN+rVV10 puts Cu's and Ag's filled d levels too high, so such a compound's gap is typically 0.6 to 1.1 eV too narrow, and can close."], "values": {"r²SCAN_gap_without_the_coupling_eV": 2.21, "r²SCAN_gap_with_the_coupling_eV": 2.2, "valence_top_at": "near k = (0.48, 0.02, 0.19)", "conduction_bottom_at": "near k = (0, 0, 0.67)", "valence_spin_splitting_meV": 0, "valence_spin_splitting_coefficient_α_eV_Å": 0, "conduction_spin_splitting_meV": 0, "conduction_spin_splitting_coefficient_α_eV_Å": 0}, "structure": {"origin_choice": 2, "cell": {"a": 5.525, "b": 12.969, "c": 22.868}, "sites": [["K", "16g", 0.125, 0.125, 0.446], ["Cu", "8a", 0.125, 0.125, 0.125], ["Nb", "8b", 0.125, 0.125, 0.625], ["S", "32h", 0.1196, 0.2732, 0.9313]], "relaxed_in": "r²SCAN+rVV10", "starting_structure": "a measured one from the Crystallography Open Database"}, "ground_state": {"method": "r²SCAN+rVV10", "program": "dft", "energy_above_hull_meV_per_atom": 0, "magnetic_order": "none"}, "notes_on_the_results": {"notes": ["Without the coupling, neither edge is a threefold level that lies clear of the other bands, so no split-off energy is given."]}, "run_times": {"this_property": ["r²SCAN single point (16 atoms, 20 k-points): 14 s on 4 vCPUs (Intel Xeon).", "r²SCAN single point (16 atoms, 160 k-points): 7 s on 16 vCPUs (AMD EPYC).", "r²SCAN single point with band energies (16 atoms, 20 k-points, bands at 44 k-points): 7 s on 16 vCPUs (AMD EPYC).", "r²SCAN single point with band energies, 2 runs (16 atoms, 20 k-points): 8 s (bands at 7 k-points) and 12 s (bands at 27 k-points) on 4 vCPUs (Intel Xeon).", "r²SCAN+SOC single point with band energies (16 atoms, 20 k-points, with a search for the band edges over many further k-points): 21 s on 16 vCPUs (Intel Xeon).", "Together these used 12 vCPU-minutes."]}}